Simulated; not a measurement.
{"formula": "Sc5Sn3", "space_group": "I4/mcm", "property": "magnetic ground state among collinear orders", "method": {"name": "r²SCAN", "program": "dft", "known_error": "On metals with no moment on V to Ni or in an f shell in our tests, it told rightly whether a magnet has a net moment or is an antiferromagnet in 4 of 7, gave moments to 7 of 18 that have no magnetic order, and made weak magnets' moments several times too large. Its competing phases and elements may have used any of our builds. Put on one zero, their energies agreed within 0.13 meV per atom in nine of ten, but about one magnetic run in fifty ended in another state."}, "notes": ["The moments are spins alone, and a site's is that within a sphere whose radius is about 0.4 of its atom's shortest bond.", "A label such as Sc1 counts that element's sites, in the structure's order.", "The values with spin–orbit coupling rest on a further run, with no atom moved and the spins started along c. All the others leave it out.", "The polarisation is averaged over about 0.1 eV.", "r²SCAN can give a metal moments that are too large, or that the real one lacks, and can choose the wrong order."], "caution": "Some of these results are doubtful; see the notes after them.", "structure": {"cell": {"a": 11.295, "c": 5.842}, "sites": [["Sc", "4b", 0, 0.5, 0.25], ["Sc", "16k", 0.0799, 0.221, 0], ["Sn", "4a", 0, 0, 0.25], ["Sn", "8h", 0.1614, 0.6614, 0]], "relaxed_in": "r²SCAN", "starting_structure": "a guess, made by putting other elements into a known structure and scaling its cell"}, "values": {"magnetic_order": "ferromagnetic", "kind_of_order_is_decided_in_this_method": true, "net_moment_μB_per_formula_unit": 3.69, "magnetisation_T": 0.23, "site_moments_μB": {"Sc1": 0.53, "Sc2": 0.45, "Sn1": -0.05, "Sn2": -0.07}, "spin_polarisation_at_fermi_level_percent": 47, "with_spin_orbit": {"sizes_of_spin_moments_μB": {"Sc": 0.48}, "net_spin_moment_μB_per_formula_unit": 3.85}, "without_it_on_the_same_k_points": {"sizes_of_spin_moments_μB": {"Sc": 0.48}, "net_spin_moment_μB_per_formula_unit": 3.85}, "list_of_orders": [{"order": "parallel spins", "energy_meV_per_magnetic_atom": 0}, {"order": "spins opposed in all of the Sc2–Sc2 pairs at 3.43 Å and all at 3.69 Å (0.2 μB on only 4/5 of the Sc)", "energy_meV_per_magnetic_atom": 18.3}, {"order": "spins opposed in all of the Sc2–Sc2 pairs at 3.43 Å and half at 3.69 Å (0.2 μB on only 4/5 of the Sc)", "energy_meV_per_magnetic_atom": 18.7}, {"order": "spins opposed in all of the Sc2–Sc2 pairs at 3.43 Å and none at 3.69 Å (0.2 μB on only 4/5 of the Sc)", "energy_meV_per_magnetic_atom": 19.9}]}, "ground_state": {"method": "r²SCAN", "program": "dft", "energy_above_hull_meV_per_atom": 31}, "notes_on_the_results": {"notes": ["By their coarse meshes of k-points, the list's energies can be several meV off.", "The crystal lies 31 meV per atom above another structure of this formula, a measured one (COD 8104090) in space group P6_3/mcm.", "This is the lowest state found from 13 collinear starts. The list's distances and energies, per Sc, are from rougher runs with fewer k-points, on the structure relaxed from parallel spins. With the two compared states relaxed and with the full k-points, the best other state lies 16.1 meV per Sc higher. The list leaves out further states, from +26 up."]}}